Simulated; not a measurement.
{"formula": "BaBiCuTe3", "space_group": "P2_1/m", "property": "electric field gradients and quadrupole couplings", "method": {"name": "r²SCAN+rVV10", "program": "dft", "known_error": "In our tests on 74 crystals, 83 quadrupole couplings of various elements lay typically 10% from the measured ones, and within 25% four times in five, though small ones can be far off."}, "notes": ["The gradients are for atoms at rest. Vzz is the tensor's principal value of largest size. A coupling is the size of eQVzz/h, for the isotope's tabulated quadrupole moment Q (Stone, IAEA, INDC(NDS)-0833, 2021, and for Bi arXiv:2503.19488). A site's number counts its element's sites in the structure's order. The gradients are calculated with harder PAW data than usual, which can change the gradients at elements other than Bi by about a tenth.", "Spin–orbit coupling is left out, which can move the gradients at and beside Bi and Te. In our tests it moved some heavy elements' by next to nothing, and Bi's in Bi₂Se₃ by over half.", "The remaining notes are on the crystal's structure and ground state.", "The ground state's two gaps alone don't show whether spin–orbit coupling has inverted the bands.", "r²SCAN+rVV10 puts Cu's and Ag's filled d levels too high, so such a compound's gap is typically 0.6 to 1.1 eV too narrow, and can close.", "With spin–orbit coupling a gap in r²SCAN+rVV10 is usually too narrow, unless the bands are inverted, so it needn't be nearer the real one than the gap without."], "values": {"sites": {"Ba": {"Vzz_1e21_V_per_m2": -3.31, "asymmetry": 0.66, "isotope": "137Ba", "quadrupole_coupling_size_MHz": 18.9, "highest_NQR_line_MHz": 10.1}, "Bi": {"Vzz_1e21_V_per_m2": -13.0, "asymmetry": 0.33, "Vzz_axis": "towards a neighbouring Te", "isotope": "209Bi", "quadrupole_coupling_size_MHz": 133, "highest_NQR_line_MHz": 21.9}, "Cu": {"Vzz_1e21_V_per_m2": 2.1, "asymmetry": 0.08, "isotope": "63Cu", "quadrupole_coupling_size_MHz": 11.2, "highest_NQR_line_MHz": 5.59}, "Te1": {"Vzz_1e21_V_per_m2": -14.1, "asymmetry": 0.12}, "Te2": {"Vzz_1e21_V_per_m2": -1.78, "asymmetry": 0.34}, "Te3": {"Vzz_1e21_V_per_m2": 10.1, "asymmetry": 0.15}}}, "structure": {"cell": {"a": 9.547, "b": 4.433, "c": 9.699, "beta": 103.61}, "sites": [["Ba", "2e", 0.1769, 0.25, 0.2478], ["Bi", "2e", 0.6645, 0.25, 0.1499], ["Cu", "2e", 0.0662, 0.25, 0.5709], ["Te", "2e", 0.1113, 0.25, 0.8649], ["Te", "2e", 0.5574, 0.25, 0.8187], ["Te", "2e", 0.7875, 0.25, 0.4751]], "relaxed_in": "r²SCAN+rVV10", "starting_structure": "a calculated one from the Alexandria database"}, "ground_state": {"method": "r²SCAN+rVV10", "program": "dft", "energy_above_hull_meV_per_atom": 31, "magnetic_order": "none"}, "notes_on_the_results": {"notes": ["By Löwdin's projections, Bi's p orbital along the axis of Vzz holds 0.86 electrons, and the two across it 0.81 each on average. These counts move charge from anions to cations, so they compare only between sites with like neighbours, and to about 0.03 electron. In our tests an imbalance of under 0.2 electron followed the gradient poorly."]}, "run_times": {"this_property": ["r²SCAN+rVV10 single point with electric field gradients (12 atoms, 100 k-points, 800 eV cutoff): 45 s on 16 vCPUs (AMD EPYC).", "r²SCAN+rVV10 single point (12 atoms, 100 k-points): 18 s on 16 vCPUs (AMD EPYC).", "Together these used 17 vCPU-minutes."]}}